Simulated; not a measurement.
{"formula": "Ti6Rh7Ga16", "space_group": "Fm-3m", "property": "plasma frequency and Fermi velocity", "method": {"name": "r²SCAN", "program": "The DFT code and BoltzTraP2 26.3.1", "known_error": "In our tests on 28 metals, its plasma frequencies missed the measured ones by 13% in the median and were mostly too high, most of all in the magnets Fe and FeSn, at 1.7 and 2.6 times the measured."}, "notes": ["BoltzTraP2 interpolated the bands from 2456 irreducible k-points. The sums over the Fermi surface are at 300 K, without spin–orbit coupling. The plasma frequency is Drude's, unscreened. All electrons are taken to have one mean free path λ, which isn't calculated. Correlations that make electrons heavier are left out."], "structure": {"cell": {"a": 12.072}, "sites": [["Ti", "24e", 0.3112, 0, 0], ["Rh", "4a", 0, 0, 0], ["Rh", "24d", 0, 0.25, 0.25], ["Ga", "32f", 0.1226, 0.1226, 0.1226], ["Ga", "32f", 0.3494, 0.3494, 0.3494]], "relaxed_in": "r²SCAN", "starting_structure": "a calculated one from the Materials Project"}, "values": {"plasma_frequency_eV": 2.33, "rms_fermi_velocity_1e5_m_per_s": 2.61, "resistivity_times_mean_free_path_1e-16_ohm_m2": 26.2}, "ground_state": {"method": "r²SCAN", "program": "dft", "energy_above_hull_meV_per_atom": 64, "magnetic_order": "none"}, "notes_on_the_results": {"notes": ["On their own k-mesh, these sums have 0.46 states per eV and atom at the Fermi level."]}, "run_times": {"this_property": ["r²SCAN single point with band energies, 17 runs (29 atoms, 5×5×5 k-mesh): from 12 s (bands at 16 k-points) to 2.8 min (bands at 614 k-points) on 16 vCPUs (AMD EPYC), summing to 25 min.", "BoltzTraP2, band interpolation and Boltzmann transport, 7 runs (29 atoms, 10 bands): from 3 s (16 irreducible k-points) to 93 s (2,456 irreducible k-points) on 4 vCPUs (Intel Xeon), summing to 2.1 min.", "Together these used 6.7 vCPU-hours."]}}